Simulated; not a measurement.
{"formula": "Fe2TiSi", "space_group": "Fm-3m", "property": "point defect", "of": {"defect": "interstitial H"}, "method": {"name": "HSE06 supercell at one k-point, with the atoms held where r²SCAN left them after a search in PBEsol, and corrected for its size", "program": "VASP 6.6.1, with our DFT code for the band gap and the permittivities, and pydefect 0.10.1 for the correction", "known_error": "Hydrogen's levels were 0.09 eV from measured ones on average in eight semiconductors."}, "notes": ["Charges from +1 to −1 were calculated, in a supercell of 64 atoms whose images lie 9.8 Å apart. There, at one mean-value k-point, away from Γ, VASP relaxed eleven defect structures with PBEsol, and then, with r²SCAN, the best at each charge that the defect held. A relaxation stops, often at its first step in the second functional, once it is predicted to gain under 4 meV more in the first or 8 meV in the second, and that gain is counted. One that runs out of steps may have up to 50 meV left. The size correction (after Kumagai and Oba) uses a static permittivity of 49.", "Only its likeliest places were calculated, so a lower one may have been missed. Only the nearest neighbours are listed, so longer bonds may be left out.", "HSE06 may make the gap of a non-magnetic compound of Fe far too wide, as it does pyrite's by over 1 eV, so levels may lie nearer one edge or both than is given.", "The remaining notes are on the crystal's structure and ground state.", "In an intermetallic compound, boride, carbide or silicide of a transition metal, the gap in r²SCAN can be too wide as well as too narrow."], "caution": "Some of these results are doubtful; see the notes after them.", "structure": {"cell": {"a": 5.644}, "sites": [["Fe", "8c", 0.25, 0.25, 0.25], ["Ti", "4a", 0, 0, 0], ["Si", "4b", 0.5, 0.5, 0.5]], "relaxed_in": "r²SCAN", "starting_structure": "a calculated one from the Materials Cloud three-dimensional crystals database, as copied in the data set Massive Atomic Diversity"}, "values": {"host_band_gap_eV": 1.93}, "ground_state": {"method": "r²SCAN", "program": "our DFT code", "energy_above_hull_meV_per_atom": 0, "magnetic_order": "none"}, "notes_on_the_results": {"notes": ["VASP then ran HSE06 on two of the defect's structures and on the perfect cell, with the atoms held. Those are the states that were stable in r²SCAN or might become so, and the hybrid hasn't tested any other charge. The valence-band top is the perfect cell's highest level, moved by r²SCAN's step from its k-point to the true top, and the gap of 1.9 eV is HSE06's by our DFT code.", "A carrier that is widely spread in r²SCAN isn't shown to be localised in the hybrid. In so small a cell its exchange with itself and the size correction then make its level too deep, so that isn't settled.", "As the Fermi level rises through the gap, the defect's charge seems to go from +1 to 0. (+1/0) isn't settled, and came out 0.69 eV above the valence-band top and 1.24 eV below the conduction-band bottom. No negative state was found to be stable in the gap.", "Counting from the valence-band top, the study from r²SCAN's energies, in the same gap, has (+1/0) shallow, under 0.01 eV from the conduction-band bottom by a hydrogen-like model.", "At a charge of +1, it has 2 Fe at 1.55 Å and 1 Si at 1.77 Å. At a charge of 0, with one unpaired electron, it has 2 Fe at 1.55 Å and 1 Si at 1.77 Å.", "At a charge of 0 the host's own atoms have taken moments in the hybrid, which the runs without spin lack. That can make it far too stable, so these levels and energies can't be trusted."]}, "run_times": {"this_property": ["Our DFT code, r²SCAN single point (4 atoms, 6×6×6 k-mesh): 4 s on 4 vCPUs (AMD EPYC).", "Our DFT code, HSE06 single point with band energies (4 atoms, 7×7×7 k-mesh, bands at 1 k-point): 14 s on 16 vCPUs (AMD EPYC).", "Our DFT code, r²SCAN single point with band energies (4 atoms, 432 k-points, bands at 4 k-points): 4 s on 4 vCPUs (AMD EPYC).", "Our DFT code, r²SCAN DFPT Γ-point phonons, permittivity and Born charges with their ground state (4 atoms, 8×8×8 k-mesh, further k-points of its own for the field's response): 17 s on 4 vCPUs (AMD EPYC).", "pydefect, finite-size charge corrections, 12 runs: 2 to 3 s each on 4 vCPUs (AMD EPYC), summing to 25 s.", "Its runs, timed or not, include those on the perfect crystal, and the semilocal search for the defect's structures."]}}